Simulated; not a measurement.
{"formula": "Ba12Au5In", "space_group": "Immm", "property": "relaxed structure and formation energy", "method": {"name": "r²SCAN", "program": "dft", "known_error": "On alloys and other crystals with few anions or none in our tests, it missed measured formation enthalpies by 0.05 eV per atom and volumes by 1.5% on average. Its competing phases and elements may have used any of our builds. Put on one zero, their energies agreed within 0.13 meV per atom in nine of ten, but about one magnetic run in fifty ended in another state."}, "notes": ["A learned potential took the relaxation's first steps, and DFT finished it. No distortion of lower symmetry was looked for, except any that an order of spins or orbitals brings, so the crystal may be unstable against one.", "The values with spin–orbit coupling rest on a further run, with no atom moved and the spins started along c. All the others leave it out.", "The hull is built from a list of measured and predicted phases of these elements, in the same method. Most of those were relaxed by a learned potential and then loosely by DFT, which in a few left the potential's cell as it was.", "In our tests the cohesive energies of 22 transition metals missed by 0.4 eV per atom on average, and a compound carries its elements' errors in proportion.", "The states at the Fermi level are averaged over about 0.1 eV.", "A label such as Ba1 counts that element's sites, in the structure's order.", "The formation energy is relative to bcc Ba, fcc Au and tetragonal In.", "Our list of phases has no other structure of this formula, so none was compared.", "r²SCAN can give a metal moments that are too large, or that the real one lacks, and can choose the wrong order."], "structure": {"cell": {"a": 10.852, "b": 11.605, "c": 11.973}, "sites": [["Ba", "8l", 0, 0.1775, 0.231], ["Ba", "8m", 0.3127, 0, 0.3388], ["Ba", "8n", 0.2839, 0.1729, 0], ["Au", "2a", 0, 0, 0], ["Au", "4g", 0, 0.334, 0], ["Au", "4j", 0.5, 0, 0.1232], ["In", "2c", 0.5, 0.5, 0]], "relaxed_in": "r²SCAN", "before_relaxation": {"source": "a calculated one from the Alexandria database", "space_group": "Immm", "cell": {"a": 10.818, "b": 11.614, "c": 12.131}, "sites": [["Ba", "8l", 0, 0.1847, 0.2412], ["Ba", "8m", 0.3091, 0, 0.337], ["Ba", "8n", 0.2753, 0.1726, 0], ["Au", "2a", 0, 0, 0], ["Au", "4g", 0, 0.3332, 0], ["Au", "4j", 0.5, 0, 0.1223], ["In", "2c", 0.5, 0.5, 0]]}}, "values": {"formation_energy_eV_per_atom": -0.519, "energy_above_hull_meV_per_atom": 24, "cohesive_energy_eV_per_atom": 2.96, "band_gap_eV": 0.0, "states_at_fermi_level_per_eV_per_atom": 0.72, "unenhanced_sommerfeld_coefficient_mJ_per_K2_per_mol_of_atoms": 1.69, "density_g_per_cm3": 6.05, "volume_Å3_per_atom": 41.88, "magnetic_order": "ferrimagnetic", "kind_of_order_is_decided_in_this_method": true, "net_moment_μB_per_formula_unit": 0.02, "formation_energy_with_spin_orbit_eV_per_atom": -0.519, "band_gap_with_spin_orbit_eV": 0.0, "dimensions_of_bonding": 3, "is_polar": false, "nearest_neighbours_Å": {"Au–Au": 2.95, "Ba–Au": 3.29, "Ba–In": 3.82}, "neighbours": {"Ba1": "3 Au (1 at 3.31, 1 at 3.45 and 1 at 4.13 Å), 1 In at 3.82 Å and 9 Ba at 4.12 to 4.35 Å", "Ba2": "3 Au (1 at 3.29 and 2 at 3.40 Å), 8 Ba at 3.86 to 4.39 Å and 1 In at 3.90 Å", "Ba3": "4 Au (2 at 3.42, 1 at 3.60 and 1 at 3.68 Å), 7 Ba at 4.01 to 4.39 Å and 1 In at 4.46 Å", "Au1": "8 Ba (4 at 3.45 and 4 at 3.68 Å)", "Au2": "8 Ba (2 at 3.31, 4 at 3.40 and 2 at 3.60 Å)", "Au3": "1 Au at 2.95 Å and 8 Ba (2 at 3.29, 4 at 3.42 and 2 at 4.13 Å)", "In": "12 Ba (4 at 3.82, 4 at 3.90 and 4 at 4.46 Å) [icosahedron]"}, "lowest_mixture_of_other_formulas": [{"formula": "Ba2Au", "space_group": "Fd-3m", "share_of_atoms": 0.651, "formation_energy_eV_per_atom": -0.562, "structure_is_from": "Alexandria"}, {"formula": "Ba28In11", "space_group": "Imm2", "share_of_atoms": 0.197, "formation_energy_eV_per_atom": -0.395, "structure_is_by_analogy": true}, {"formula": "Ba3Au2", "space_group": "R-3", "share_of_atoms": 0.151, "formation_energy_eV_per_atom": -0.657, "structure_is_from": "the Materials Project"}], "energy_above_that_mixture_meV_per_atom": 24}, "notes_on_the_results": {"notes": ["The relaxed crystal is itself among the listed phases, one from Alexandria.", "Its states at the Fermi level have no value with spin–orbit coupling, since the ground state and the further runs with it and without it don't all have the same net moment, which may or may not be the coupling's doing."]}, "run_times": {"relaxation_and_ground_state": ["The learned potential PET-MAD, first guess at the structure, which DFT may not use (18 atoms): 12 s on 4 vCPUs (AMD EPYC).", "r²SCAN single point, 2 runs (18 atoms): 18 s (45 k-points, light settings) and 89 s (16 k-points, spin-polarised) on 4 vCPUs (AMD EPYC).", "r²SCAN single point, 2 runs (18 atoms, 45 k-points, spin-polarised, light settings): 31 to 60 s each on 16 vCPUs (Intel Xeon).", "r²SCAN relaxation, 4 runs (18 atoms): from 20 s (5×5×5 k-mesh, 2 steps) to 96 s (72 k-points, spin-polarised, 6 steps) on 16 vCPUs, summing to 3.9 min.", "r²SCAN single point with band energies (18 atoms, 5×5×5 k-mesh, bands at 70 k-points, spin-polarised): 2.3 min on 16 vCPUs (AMD EPYC).", "r²SCAN single point with density of states (18 atoms, 3×3×3 k-mesh, 6×6×6 k-mesh for the density of states, spin-polarised): 32 s on 16 vCPUs (AMD EPYC).", "r²SCAN+SOC single point with density of states (18 atoms, 3×3×3 k-mesh, 6×6×6 k-mesh for the density of states): 2.6 min on 16 vCPUs (Intel Xeon).", "Together these used 3.0 vCPU-hours."]}}